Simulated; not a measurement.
{"formula": "Li2Th(AsO4)2", "space_group": "P2_1/c", "property": "effective masses", "method": {"name": "r²SCAN without spin–orbit coupling or phonons, as the bare bands' conductivity masses, averaged over each edge's carriers at 300 K", "program": "The DFT code and BoltzTraP2 26.3.1"}, "notes": ["A carrier's mass is the harmonic mean over directions.", "The distance to the next band is the least at one k-point, among the states within 0.1 eV of the edge.", "A density-of-states mass gives the effective density of states at 300 K, and can lie under the conductivity mass where a band isn't parabolic.", "In reality an actinide's 5f bands are much changed by spin–orbit coupling and by correlation, which are left out, so the figures for any edge that is made of them are only a rough guide.", "The remaining notes are on the crystal's structure and ground state.", "The gap in r²SCAN is typically 20 to 30% too narrow, by our tests."], "caution": "Some of these results are doubtful; see the notes after them.", "values": {"electron_mass_mₑ": 0.6, "electron_masses_by_direction_mₑ": {"at 7° from c": 0.56, "at 7° from the normal to the bc plane": 0.62, "along b": 0.64}, "electron_density_of_states_mass_mₑ": 0.59, "effective_density_of_conduction_states_at_300_K_per_cm3": 1.1e+19, "conduction_bottom_at": "Γ", "distance_to_the_next_conduction_band_eV": 0.3, "hole_mass_mₑ": 16, "hole_masses_by_direction_mₑ": {"along b": 13, "at 6° from the normal to the ab plane": 16, "at 6° from a": 22}, "hole_density_of_states_mass_mₑ": 10, "effective_density_of_valence_states_at_300_K_per_cm3": 8.3e+20, "valence_top_at": "Γ", "distance_to_the_next_valence_band_eV": 0.0}, "structure": {"cell": {"a": 9.069, "b": 13.746, "c": 5.65, "beta": 106.06}, "sites": [["Li", "4e", 0.1047, 0.2473, 0.413], ["Li", "4e", 0.2354, 0.0652, 0.7108], ["Th", "4e", 0.3742, 0.6347, 0.5676], ["As", "4e", 0.1387, 0.6224, 0.9082], ["As", "4e", 0.3737, 0.1337, 0.2753], ["O", "4e", 0.047, 0.1473, 0.6373], ["O", "4e", 0.1867, 0.5485, 0.704], ["O", "4e", 0.2033, 0.1853, 0.2047], ["O", "4e", 0.2171, 0.5754, 0.192], ["O", "4e", 0.2298, 0.7254, 0.8497], ["O", "4e", 0.3965, 0.0549, 0.0526], ["O", "4e", 0.4225, 0.0916, 0.5669], ["O", "4e", 0.5096, 0.2149, 0.2369]], "relaxed_in": "r²SCAN", "starting_structure": "a measured one from the Crystallography Open Database"}, "ground_state": {"method": "r²SCAN", "program": "dft", "energy_above_hull_meV_per_atom": 1, "magnetic_order": "none"}, "notes_on_the_results": {"on_the_method": {"known_error": "We have no test on bands as narrow as its holes', whose masses depend strongly on the functional, and whose real carriers often hop as small polarons."}}, "run_times": {"this_property": ["r²SCAN single point with band energies, 6 runs (52 atoms, 16 k-points): from 29 s (bands at 36 k-points) to 3.0 min (bands at 320 k-points) on 16 vCPUs (AMD EPYC), summing to 9.1 min.", "BoltzTraP2, band interpolation and Boltzmann transport (52 atoms, 18 bands, 467 irreducible k-points): 19 s on 4 vCPUs (Intel Xeon).", "Together these used 2.5 vCPU-hours."]}}